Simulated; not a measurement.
{"formula": "Y2H4Se", "space_group": "R-3m", "property": "Bader charges", "method": {"name": "r²SCAN, with Bader's analysis of the density", "program": "our DFT code", "known_error": "In our tests on over 100 crystals, our DFT code's and VASP's mean charges of an element differed by 0.01 e in the median, and by about 0.3 e at most, in perchlorates, where our DFT code's match a calculation with all the electrons."}, "notes": ["A Bader charge is not an oxidation state: in a salt it's usually smaller, and in an alloy it also counts how the atoms share the space.", "Our own script averages the atoms' charges, and gives any maximum of the density on a bond between two like atoms of a non-metal or metalloid to those atoms.", "The remaining notes are on the crystal's structure and ground state.", "The gap in r²SCAN is typically 20 to 30% too narrow, by our tests."], "values": {"mean_charges_e": {"Y": 1.96, "H": -0.66, "Se": -1.28}, "mean_basin_volumes_Å3": {"Y": 13.9, "H": 8.1, "Se": 27.7}}, "structure": {"cell": {"a": 3.765, "c": 21.513}, "sites": [["Y", "6c", 0, 0, 0.2411], ["H", "6c", 0, 0, 0.1377], ["H", "6c", 0, 0, 0.4337], ["Se", "3a", 0, 0, 0]], "relaxed_in": "r²SCAN", "starting_structure": "a calculated one from the Alexandria database"}, "ground_state": {"method": "r²SCAN", "program": "our DFT code", "energy_above_hull_meV_per_atom": 0, "magnetic_order": "none"}, "run_times": {"this_property": ["Our DFT code, r²SCAN single point with Bader charges (7 atoms, 500 k-points): 10 s on 4 vCPUs (Intel Xeon)."]}}